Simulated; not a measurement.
{"formula": "MgRhGa", "space_group": "P-6m2", "property": "relaxed structure and formation energy", "method": {"name": "r²SCAN", "program": "dft", "known_error": "On alloys and other crystals with few anions or none in our tests, it missed measured formation enthalpies by 0.05 eV per atom and volumes by 1.5% on average. Its competing phases and elements may have used any of our builds. Put on one zero, their energies agreed within 0.13 meV per atom in nine of ten, but about one magnetic run in fifty ended in another state."}, "notes": ["A learned potential took the relaxation's first steps, and DFT finished it. No distortion of lower symmetry was looked for, except any that an order of spins or orbitals brings, so the crystal may be unstable against one.", "The hull is built from a list of measured and predicted phases of these elements, in the same method. Most of those were relaxed by a learned potential and then loosely by DFT, which in a few left the potential's cell as it was.", "In our tests the cohesive energies of 22 transition metals missed by 0.4 eV per atom on average, and a compound carries its elements' errors in proportion.", "The states at the Fermi level are averaged over about 0.1 eV.", "The formation energy is relative to hcp Mg, fcc Rh and α-Ga.", "Our list of phases has no other structure of this formula, so none was compared."], "structure": {"cell": {"a": 4.25, "c": 3.03}, "sites": [["Mg", "1a", 0, 0, 0], ["Rh", "1d", "1/3", "2/3", 0.5], ["Ga", "1f", "2/3", "1/3", 0.5]], "relaxed_in": "r²SCAN", "before_relaxation": {"source": "a calculated one from the Alexandria database", "space_group": "P-6m2", "cell": {"a": 4.295, "c": 3.043}, "sites": [["Mg", "1a", 0, 0, 0], ["Rh", "1d", "1/3", "2/3", 0.5], ["Ga", "1f", "2/3", "1/3", 0.5]]}}, "values": {"formation_energy_eV_per_atom": -0.547, "energy_above_hull_meV_per_atom": 64, "cohesive_energy_eV_per_atom": 3.88, "band_gap_eV": 0.0, "states_at_fermi_level_per_eV_per_atom": 0.31, "unenhanced_sommerfeld_coefficient_mJ_per_K2_per_mol_of_atoms": 0.74, "density_g_per_cm3": 6.9, "volume_Å3_per_atom": 15.8, "magnetic_order": "none", "dimensions_of_bonding": 3, "is_polar": false, "nearest_neighbours_Å": {"Rh–Ga": 2.45, "Mg–Rh": 2.88}, "neighbours": {"Mg": "6 Rh at 2.88 Å, 6 Ga at 2.88 Å and 2 Mg at 3.03 Å", "Rh": "3 Ga at 2.45 Å, 6 Mg at 2.88 Å and 2 Rh at 3.03 Å", "Ga": "3 Rh at 2.45 Å, 6 Mg at 2.88 Å and 2 Ga at 3.03 Å"}, "lowest_mixture_of_other_formulas": [{"formula": "Mg3Rh2Ga2", "space_group": "R-3m", "share_of_atoms": 0.583, "formation_energy_eV_per_atom": -0.551, "structure_is_by_analogy": true}, {"formula": "MgRh3Ga2", "space_group": "P-3m1", "share_of_atoms": 0.25, "formation_energy_eV_per_atom": -0.778, "structure_is_by_analogy": true}, {"formula": "MgRhGa2", "space_group": "P2_1/c", "share_of_atoms": 0.167, "formation_energy_eV_per_atom": -0.572, "structure_is_by_analogy": true}], "energy_above_that_mixture_meV_per_atom": 64}, "notes_on_the_results": {"notes": ["No lower state came from starting with parallel spins."]}, "run_times": {"relaxation_and_ground_state": ["The learned potential PET-MAD, first guess at the structure, which DFT may not use (3 atoms): 12 s on 4 vCPUs (AMD EPYC).", "r²SCAN single point, 4 runs (3 atoms): from 6 s (972 k-points, light settings) to 8 s (972 k-points, spin-polarised, light settings) on 4 vCPUs (AMD EPYC), summing to 28 s.", "r²SCAN relaxation (3 atoms, 972 k-points, 5 steps): 11 s on 4 vCPUs (AMD EPYC).", "r²SCAN relaxation (3 atoms, 5,632 k-points, 5 steps): 9 s on 16 vCPUs (AMD EPYC).", "r²SCAN single point with band energies (3 atoms, 1,053 k-points, bands at 368 k-points): 11 s on 4 vCPUs (AMD EPYC).", "Together these used 6.5 vCPU-minutes."]}}